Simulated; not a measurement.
{"formula": "Y3Sc", "space_group": "Imm2", "property": "optical response and colour of a metal", "method": {"name": "r²SCAN", "program": "dft", "known_error": "In our tests on 21 metals, its reflectance near 633 nm missed the measured one by 4 percentage points in the median, but by 19 to 28 in copper, TiN and AuAl₂, and in an earlier test by 38 in VN."}, "notes": ["The spectrum is that of independent particles, without local fields or spin–orbit coupling. The free electrons' damping isn't calculated, but taken as 0.1 eV. The transitions between bands are smeared by 0.1 eV, and their lifetimes, which would smooth peaks and dips, are left out.", "A reflectance is a flat surface's at normal incidence, and the colour is that of its mirror reflection in daylight. They and ε are means over polarisations. The film is free-standing and has that mean ε, and the sunlight is AM1.5G. The sphere is far smaller than the wavelength, and a value for a range is a mean over photon energy. The dip is the lowest clear local minimum from 390 to 750 nm, and its place is only rough.", "These are the figures of the magnetic order that is given, and can change much with that order. The plasma energy and colour can be far off if the moments are false.", "The lowest plasmon is taken as the first energy at which ε₁ rises through zero with an ε₂ under 2, or under 5 if that zero is sharp. The strongest peak of energy loss can lie far higher. Over 8 eV ε₁ often grazes zero, so the plasmon can be many eV wide, and another zero could have counted. Its energy hasn't been tested against measurement.", "The remaining notes are on the crystal's structure and ground state.", "r²SCAN can give a metal moments that are too large, or that the real one lacks, and can choose the wrong order."], "caution": "The crystal's structure or ground state is in some doubt; see the notes after the results.", "values": {"unscreened_plasma_energy_of_free_electrons_eV": 2.69, "least_unscreened_plasma_energy_over_polarisations_eV": 2.38, "polarisation_of_plasmon_and_onset": "along b", "lowest_plasmon_eV": 11.97, "interband_onset_eV": null, "reflectance_percent": {"450 nm": 57, "550 nm": 54, "633 nm": 54, "650 nm": 53}, "permittivity_at_633_nm": {"ε1": -0.03, "ε2": 20}, "dip_in_reflectance": {"wavelength_nm": 720, "reflectance_percent": 51}, "interband_ε2": {"0.5 eV": 27, "0.75 eV": 29, "1 eV": 27, "1.25 eV": 24, "1.5 eV": 21, "2 eV": 20, "3 eV": 9.7, "5 eV": 3.9}, "plasmonic_quality_−ε1/ε2_at_633_nm": 0.0, "colour_CIELAB": {"L*": 79, "a*": 1, "b*": -2, "C*": 2}, "sunlight_absorbed_by_an_opaque_piece_percent": 45, "daylight_through_a_10_nm_film_percent": 25, "width_of_hyperbolic_range_eV": 0.0, "absorption_of_a_small_sphere_in_water_um2_per_um3": {"400 to 700 nm": 18, "700 to 1350 nm": 5.9}, "mean_interband_ε2_from_800_to_2500_nm": 26}, "structure": {"cell": {"a": 3.566, "b": 11.485, "c": 6.151}, "sites": [["Y", "2a", 0, 0, 0], ["Y", "4d", 0, 0.2447, 0.3401], ["Sc", "2b", 0, 0.5, 0.0091]], "relaxed_in": "r²SCAN", "starting_structure": "a calculated one from the Alexandria database"}, "ground_state": {"method": "r²SCAN", "program": "dft", "energy_above_hull_meV_per_atom": 35, "magnetic_order": "ferromagnetic"}, "notes_on_the_results": {"notes": ["The free electrons' plasma energy is 2.69 eV (2.6 along a, 3.1 along b and 2.4 along c). The plasmon is given for light polarised along b, where the crystal conducts best. That polarisation's ε₁ first rises through zero at 0.62 eV, but with an ε₂ of 23 that is too damped to count as a plasmon. The lowest zero that is sharp, or has little loss, is the plasmon at 11.97 eV.", "For light polarised along b, the ε₂ of the transitions between bands is already over 1 at 0.3 eV, the lowest energy that is looked at, so no onset is given. A clear window, in which it stays under 1 just above the plasmon, is looked for only where the plasmon lies under 5 eV.", "At 633 nm, by axis, ε is 0.35 + 22i along a, −0.90 + 18i along b and 0.46 + 21i along c.", "The absorption of a small sphere of it in water has no strong, clear peak between 0.5 and 5 eV, but rises to 114 μm² per μm³ by 5 eV. The sphere's plasmon needs ε₁ near −3.5 and a small ε₂.", "From 7.16 eV to 7.75 eV, ε₁ is negative for one polarisation and positive for another, and that is the widest of several such stretches. But to count as hyperbolic it has to be larger in size than ε₂ in both, and no such range is 0.05 eV wide. Within that stretch it comes nearest at 7.68 eV, where ε is −0.41 + 3.1i along a, 0.67 + 4.3i along b and −0.51 + 3.5i along c.", "The remaining notes are on the crystal's structure and ground state.", "Another structure of this formula, one built by analogy with a form of Ho₃Sc, in space group P6_3/mmc, lies 12 meV per atom below the crystal."]}, "run_times": {"this_property": ["r²SCAN single point with independent-particle optics (4 atoms, 1,728 k-points, 864-point k-mesh for the optics, 81 bands, k·p interpolation between the k-points, spin-polarised): 72 s on 16 vCPUs (AMD EPYC)."]}}